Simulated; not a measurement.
{"formula": "SrPdPtSi2", "space_group": "I-4m2", "property": "orbital make-up of the electronic states", "method": {"name": "r²SCAN, with Löwdin's projections of the states", "program": "our DFT code", "known_error": "In our tests on 61 crystals, our DFT code and VASP agreed within 0.05 eV on a centre and 1 point on a share nine times in ten, but another choice of orbitals often changes a share by 10 to 60% of itself, and typically moves a centre by 0.1 eV, or by 0.3 for an early metal's d and 0.7 for a metal's p."}, "notes": ["Our DFT code projects the states on free atoms' orbitals, made orthogonal by Löwdin's method, and our own script averages over energy, so counts and shares are approximate.", "A shell's centre is the mean energy of the middle 80% of its filled states, over all its element's atoms, and its marks are the means around their 10% and 90% points. Its count includes its share of the bonds, so a formally empty shell has one too.", "Energies are from the Fermi level, and states are counted down to −12 eV, or −17 for Si 3p. A shell may have gaps between its marks, so its centre is a mean and needn't be a level. Weight in a distant band can pull a mark far out, and the centre too.", "Densities of states are of both spins, and are converged to about 5%, except beside narrow peaks and in dips. Those at the Fermi level are averaged over about 0.1 eV, so beside a steep edge they take in its tail.", "The rest of the states lies in shells that aren't named, such as most elements' outer s, or in no orbital, as between the atoms. Most metals' empty p shells aren't projected on, so their neighbours' counts and shares take in part of that weight.", "The empty d shell of Sr is projected on for the shares, and not for the counts.", "The d shell of Sr is wide enough to take in part of the neighbours' states, so its weight at the Fermi level can be too high.", "These states are calculated without spin–orbit coupling, which would split Pt 5d."], "values": {"filled_shells": {"Pd 4d": {"electrons_per_atom": 9.3, "centre_eV": -3.88, "lower_mark_eV": -5.7, "upper_mark_eV": -2.1}, "Pt 5d": {"electrons_per_atom": 9.1, "centre_eV": -4.09, "lower_mark_eV": -5.9, "upper_mark_eV": -2.0}, "Si 3p": {"electrons_per_atom": 3.1, "centre_eV": -3.59, "lower_mark_eV": -6.4, "upper_mark_eV": -0.5}}, "states_at_the_fermi_level_per_eV_per_atom": 0.51, "mean_states_per_eV_per_atom_in_ranges_from_the_fermi_level": {"−1.5 to 0 eV": 0.52, "−0.3 to 0 eV": 0.52, "0 to 0.3 eV": 0.51, "0 to 1.5 eV": 0.37}, "shares_at_the_fermi_level_percent": {"Si 3p": 38, "Sr 4d": 18, "Pt 5d": 18, "Pd 4d": 14, "the rest": 13}, "states_at_the_fermi_level_per_eV_per_atom_of_its_element": {"Sr 4d": 0.46, "Pd 4d": 0.35, "Pt 5d": 0.45, "Si 3p": 0.48}}, "structure": {"cell": {"a": 4.296, "c": 10.033}, "sites": [["Sr", "2a", 0, 0, 0], ["Pd", "2c", 0, 0.5, 0.25], ["Pt", "2d", 0, 0.5, 0.75], ["Si", "4e", 0, 0, 0.3713]], "relaxed_in": "r²SCAN", "starting_structure": "a calculated one from the Alexandria database"}, "ground_state": {"method": "r²SCAN", "program": "our DFT code", "energy_above_hull_meV_per_atom": 29, "magnetic_order": "none"}, "notes_on_the_results": {"notes": ["Within 1.5 eV of the Fermi level the density of states, per eV and atom and averaged over about 0.1 eV, is highest (0.67) at −1.30 eV. It stays above half of that from −1.48 to +0.78 eV. Within 1.5 eV of the Fermi level it is lowest (0.25) at the lower end of that range."]}, "run_times": {"this_property": ["Our DFT code, r²SCAN single point with density of states, 2 runs (5 atoms, 9×9×9 k-mesh, 17×17×17 k-mesh for the density of states): 29 to 30 s each on 4 vCPUs (AMD EPYC).", "Of these, the runs added for the analysis of the shells (methods run: r²SCAN) used 2.0 vCPU-minutes.", "Of these, the runs added for the analysis of the Fermi level (methods run: r²SCAN) used 1.9 vCPU-minutes.", "A calculation may also rest on runs that weren't added for it."]}}